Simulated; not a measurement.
{"formula": "GaSe", "space_group": "P-6m2", "property": "core-level binding energy in X-ray photoemission", "of": {"line": "Se 3d5/2"}, "method": {"name": "HSE06 without the valence electrons' spin–orbit coupling, with a core electron taken out of one atom in a supercell of 72 atoms, and the valence electrons relaxed (ΔSCF)", "program": "dft", "known_error": "In our tests without moments, this calculation in HSE06 put 15 measured lines of elements past Ti too low by 0.4 to 2.8 eV, so only differences between one element's crystals should be set against measurements."}, "notes": ["The hole leaves the supercell charged. The DFT code adds 0.22 eV for its periodic images, with the electrons' permittivity of 5.7 to 7.4 that it gives in r²SCAN.", "Counted from the valence band's top, an energy tells as much of that top as of the atom's charge, and a spectrum that is counted from the Fermi level would lie higher.", "The sites of Se are numbered as the structure lists them, and a value without a site is the mean over its atoms.", "The energies are the calculation's own, with no measured line to set their scale. In the supercell, the DFT code's search for a lower state of the electrons was off. Satellites, vibrations and surfaces are left out.", "The remaining notes are on the crystal's structure and ground state.", "The gap in r²SCAN+rVV10 is typically 20 to 30% too narrow, by our tests."], "values": {"binding_energy_from_the_valence_band_top_eV": 53.51, "binding_energy_from_the_valence_band_top_by_site_eV": {"Se1": 53.51, "Se2": 53.52}, "counted_from": "the valence band's top"}, "structure": {"cell": {"a": 3.755, "c": 16.06}, "sites": [["Ga", "2g", 0, 0, 0.0757], ["Ga", "2h", "1/3", "2/3", 0.4243], ["Se", "2g", 0, 0, 0.3523], ["Se", "2i", "2/3", "1/3", 0.1478]], "relaxed_in": "r²SCAN+rVV10", "starting_structure": "a measured one from the Crystallography Open Database"}, "ground_state": {"method": "r²SCAN+rVV10", "program": "dft", "energy_above_hull_meV_per_atom": 0, "magnetic_order": "none"}, "notes_on_the_results": {"notes": ["The same calculation in plain r²SCAN gives a mean of 54.73 eV. Part of that difference is the core's own, and alike in all of the element's crystals."]}, "run_times": {"this_property": ["HSE06 single point (8 atoms, 72 k-points): 12 s on 16 vCPUs (AMD EPYC).", "r²SCAN DFPT permittivity and Born charges with their ground state (8 atoms, 128 k-points, 432-point k-mesh for the density and further k-points of its own for the field's response): 28 s on 16 vCPUs (AMD EPYC).", "pydefect, image-charge correction: 2 s on 4 vCPUs (AMD EPYC).", "HSE06 ΔSCF core-level binding energy from a ground state and a spin-polarised core-hole run, 2 runs (72 atoms, 2×2×2 k-mesh): 73 min to 1.8 h each on 32 vCPUs (Intel Xeon).", "r²SCAN+rVV10 single point (8 atoms, 72 k-points): 6 s on 4 vCPUs (AMD EPYC).", "r²SCAN single point (8 atoms, 72 k-points): 8 s on 4 vCPUs (Intel Xeon).", "r²SCAN ΔSCF core-level binding energy from a ground state and a spin-polarised core-hole run, 2 runs (72 atoms, 2×2×2 k-mesh): 1.8 to 3.2 min each on 16 vCPUs (AMD EPYC).", "Together these used 97 vCPU-hours."]}}